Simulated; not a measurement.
{"formula": "Rb2AgVS4", "space_group": "Fddd", "property": "relaxed structure and ground state", "method": {"name": "PBE+U (U = 2.4 eV on V)", "program": "dft", "in_general": "The crystal is relaxed with density functional theory in a plane-wave PAW code, using PBE+U, with spin. That is PBE, a GGA functional, with Dudarev's U of 2.4 eV on V, 2.8 eV on Cr, 3.9 eV on Mn, 3.5 eV on Fe, 3.32 eV on Co, 6.2 eV on Ni, 4.38 eV on Mo and 6.2 eV on W. DFT starts from a learned potential's guess (PET-MAD or PET-OMat) where that lies near the starting structure, and from the starting structure too where the guess goes far. A few collinear magnetic orders are tried wherever a moment survives, and the relaxation keeps the starting symmetry unless such an order, or an order of the orbitals, lowers it. All this is at 0 K, for perfectly ordered crystals, without zero-point energy, spin–orbit coupling or long-range dispersion forces. Each U acts on the metal's d orbitals, made orthogonal to its neighbours' orbitals. The values are those that Wang et al. use (2021, Sci. Rep. 11, 15496), but we refitted V's, Cr's and Fe's to measured enthalpies, since theirs act on other orbitals and are too strong on these. With a U the d electrons can settle in several states. So where a magnetic ion's electrons have a choice of orbitals, or a magnet has little or no gap, the DFT code searches for the lowest state within the cell. Where its orbitals have less symmetry than the crystal, the atoms are free to follow."}, "values": {"volume_Å3_per_atom": 29.86, "density_g_per_cm3": 3.18, "band_gap_eV": 1.5, "least_direct_gap_eV": 1.61, "magnetic_order": "none"}, "structure": {"origin_choice": 2, "cell": {"a": 5.862, "b": 13.736, "c": 23.739}, "sites": [["Rb", "16g", 0.125, 0.125, 0.4458], ["Ag", "8a", 0.125, 0.125, 0.125], ["V", "8b", 0.125, 0.125, 0.625], ["S", "32h", 0.0785, 0.2797, 0.9291]], "relaxed_in": "PBE+U (U = 2.4 eV on V)", "starting_structure": "a measured one from the Crystallography Open Database", "before_relaxation": {"space_group": "Fddd", "origin_choice": 2, "cell": {"a": 5.82, "b": 13.359, "c": 23.184}, "sites": [["Rb", "16g", 0.125, 0.125, 0.4451], ["Ag", "8a", 0.125, 0.125, 0.125], ["V", "8b", 0.125, 0.125, 0.625], ["S", "32h", 0.0785, 0.2775, 0.9302]]}}, "measured": ["Measured at an unlisted temperature: a = 5.820 Å, b = 13.359 Å and c = 23.184 Å (Bensch and Dürichen, Chemische Berichte, 1996; COD 1509519). The relaxed volume is 6.0% larger. In the measured cell, the relaxed fractional coordinates put every atom within 0.04 Å of its measured place."], "notes_on_the_results": {"notes": ["Relaxed Rb₂AgVS₄: space group Fddd, 16 atoms in the primitive cell, 29.86 Å³ per atom, 3.18 g/cm³", "Neighbours: Rb has 8 S at 3.43 to 3.86 Å. Ag has 4 S at 2.53 Å and 2 V at 2.93 Å [AgS₄ tetrahedron, angles 93 to 119°]. V has 4 S at 2.19 Å and 2 Ag at 2.93 Å [VS₄ tetrahedron, angles 106 to 114°]. S has 1 V at 2.19 Å, 1 Ag at 2.53 Å (V–S–Ag 77°) and 4 Rb at 3.43 to 3.86 Å.", "Formation energy: not given, since in PBE+U it is measured from an energy of V fitted to oxides and halides, which may not hold here. In our tests in r²SCAN+U such fitted energies put FeS₂, MoS₂, VN, WC and NiAl 0.3 to 0.6 eV per atom above their measured enthalpies.", "Energy above competing phases: not given, for the same reason.", "Magnetism: no moments survive from a start with parallel spins.", "Occupations of the d shells' natural orbitals, out of 1 for each spin, with U = 2.4 eV on V: V, 0.45, 0.43, 0.42, 0.29, 0.28 in both spins.", "Band gap (PBE+U): 1.50 eV, indirect, from a point near k = (0.5, 0, 0.05) to Γ. The least direct gap is 1.61 eV, at a point near k = (0.48, 0, 0). Here k is in the reciprocal axes of the conventional cell."], "on_the_method": {"caveats": ["Formation energy: not given, since in PBE+U it is measured from an energy of V fitted to oxides and halides, which may not hold here. In our tests in r²SCAN+U such fitted energies put FeS₂, MoS₂, VN, WC and NiAl 0.3 to 0.6 eV per atom above their measured enthalpies."]}}, "run_times": {"this_calculation": ["PBE+U single point, 2 runs (16 atoms): 14 s (20 k-points, spin-polarised) and 15 s (80 k-points) on 4 vCPUs (AMD EPYC).", "PBE+U relaxation (16 atoms, 20 k-points, 6 steps): 18 s on 4 vCPUs (AMD EPYC).", "PBE+U single point with band energies, 3 runs (16 atoms, 80 k-points): from 7 s (bands at 35 k-points) to 10 s (bands at 46 k-points) on 16 vCPUs (AMD EPYC), summing to 25 s.", "Together these used 9.8 vCPU-minutes."]}}